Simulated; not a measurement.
{"formula": "Tl3MnSn2Se6", "space_group": "C2/m", "property": "band gap", "method": {"name": "HSE06, without phonons or spin–orbit coupling", "program": "our DFT code", "known_error": "In our tests HSE06 left no gap in two magnets that are measured to have one of about 1 eV or more."}, "notes": ["The calculation keeps the crystal's symmetry, so it could miss a gap that needs orbitals or charges to order, or atoms to pair.", "The remaining notes are on the crystal's structure and ground state.", "Without a U, r²SCAN+rVV10 can turn an insulating sulfide or selenide with moments into a metal, as r²SCAN did GaV₄S₈ in our tests, though most such metals had no gap in HSE06 either.", "r²SCAN+rVV10 can give a metal moments that are too large, or that the real one lacks, and can choose the wrong order."], "structure": {"cell": {"a": 6.888, "b": 11.931, "c": 7.96, "beta": 106.59}, "sites": [["Tl", "2a", 0, 0, 0], ["Tl", "4g", 0, 0.3314, 0], ["Mn", "2d", 0, 0.5, 0.5], ["Sn", "4h", 0, 0.1663, 0.5], ["Se", "4i", 0.2406, 0, 0.6978], ["Se", "8j", 0.2289, 0.3371, 0.6998]], "relaxed_in": "r²SCAN+rVV10", "starting_structure": "a calculated one from the Alexandria database"}, "values": {"band_gap_eV": 0.0}, "ground_state": {"method": "r²SCAN+rVV10", "program": "our DFT code", "energy_above_hull_meV_per_atom": 16, "band_gap_eV": 0.0, "band_gap_with_spin_orbit_eV": 0.0, "magnetic_order": "antiferromagnetic"}, "repeats": [{"of": "relaxation and ground state", "report": ["VASP relaxed Tl₃MnSn₂Se₆ again in r²SCAN+rVV10, from our DFT code's structure but with its own starting spins, with VASP's own PAW files and energies of the elements. Our DFT code's values are in brackets.", "It has space group C2/m, with a = 6.894 Å (6.888 Å), b = 11.944 Å (11.931 Å), c = 7.968 Å (7.960 Å), β = 106.60° (106.59°), and no atom shifted by more than 0.005 Å within the cell.", "Formation energy: −0.546 eV per atom (−0.545).", "Volume: 26.20 Å³ per atom (26.12).", "Gap in r²SCAN+rVV10: 0.00 eV (0.00).", "Net moment: 0.00 μB per formula unit (0.00).", "Largest site moment: 4.33 μB (4.33).", "Magnetism: undecided, since the lowest states are too close to rank with confidence. One has a net moment of 4.4 μB per formula unit, and the results here are for another, which is antiferromagnetic, with no net moment. Spins are parallel out to 6.90 Å, and opposed in all of the Mn–Mn pairs at 7.97 Å and in all at 8.92 Å. The spins form alternating (001) layers, 7.6 Å apart. The moments within atomic spheres, whose radii are about 0.4 of each atom's shortest bond and so grow with it, are Mn ±4.33, Sn ±0.04 μB. With these spins parallel, the net moment is 4.43 μB per formula unit, which counts the spin outside the spheres too.", "This is the lowest state found from six collinear starts. On the structure relaxed from parallel spins, rougher runs with fewer k-points give the states these energies in meV per Mn, by the share of Mn–Mn pairs that are opposed: this order (none at 6.89 Å and all at 7.98 Å), −15.4; parallel, 0; 2/3 at 6.89 Å and all at 7.98 Å, +9.2; 2/3 at 6.89 Å and none at 7.98 Å, +15.2. With each relaxed and with the full k-points, this state lies 7.5 meV per Mn below parallel spins. The list leaves out further states, from +35 up.", "VASP gave no result for the gap in HSE06, so that hasn't been repeated."], "run_times": {"this_calculation": ["The learned potential PET-OMat, finite-difference Hessian to precondition DFT's relaxation, 5 runs: from 7 s (12 atoms) to 12 s (24 atoms) on 4 vCPUs (AMD EPYC), summing to 49 s."]}}], "run_times": {"this_property": ["Our DFT code, HSE06 single point with band energies, 2 runs (24 atoms, 30 k-points, bands at 11 k-points, spin-polarised): 2.5 to 3.8 min each on 32 vCPUs (Intel Xeon).", "Our DFT code, PBEsol+U single point, 2 runs (24 atoms, 9 k-points, spin-polarised): 18 to 25 s each on 4 vCPUs (Intel Xeon).", "Our DFT code, PBEsol+U search for the lowest filling of the orbitals (24 atoms, 9 k-points, spin-polarised, light settings): 75 s on 4 vCPUs (Intel Xeon).", "Together these used 3.5 vCPU-hours."]}}